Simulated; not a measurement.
{"formula": "LaNbRh2Sb2", "space_group": "Pmn2_1", "property": "band gap", "method": {"name": "HSE06, without phonons or spin–orbit coupling, but for the values that name the coupling", "program": "dft", "known_error": "In our tests on 13 compounds of Ru, Rh or Os without moments, to which it gave under 2.3 eV, HSE06's gap was always wider than the measured one, by 0.35 eV on average."}, "notes": ["HSE06's band edges were sought on its k-mesh, at points where the ground state's bands lie at or near their edges, and where its own levels pointed to a narrower gap. So a place that symmetry doesn't fix is usually taken from those bands, and is only rough.", "The change that spin–orbit coupling makes to the gap is from HSE06 made self-consistent with it.", "Coordinates of k are in the reciprocal axes of the conventional cell."], "values": {"band_gap_eV": 1.02, "gap_type": "indirect", "valence_top_at": "zone-boundary point k = (0, 0.5, 0)", "conduction_bottom_at": "near k = (0, 0, 0.43)", "least_direct_gap_eV": 1.19, "least_direct_gap_at": "Γ", "band_gap_with_spin_orbit_eV": 1.01, "least_direct_gap_with_spin_orbit_eV": 1.19}, "structure": {"cell": {"a": 4.495, "b": 9.307, "c": 6.503}, "sites": [["La", "2a", 0, 0.1183, 0], ["Nb", "2a", 0, 0.614, 0.0074], ["Rh", "2a", 0, 0.3961, 0.2682], ["Rh", "2a", 0, 0.828, 0.2224], ["Sb", "2a", 0, 0.1499, 0.4961], ["Sb", "2a", 0, 0.6174, 0.5198]], "relaxed_in": "r²SCAN", "starting_structure": "a calculated one from the Open Quantum Materials Database"}, "ground_state": {"method": "r²SCAN", "program": "dft", "energy_above_hull_meV_per_atom": 31, "band_gap_eV": 0.69, "band_gap_with_spin_orbit_eV": 0.69, "magnetic_order": "none"}, "run_times": {"this_property": ["HSE06 single point with band energies, 2 runs (12 atoms): 22 s (18 k-points, bands at 3 k-points) and 39 s (72 k-points, bands at 8 k-points) on 16 vCPUs (AMD EPYC).", "HSE06+SOC single point with band energies (12 atoms, 18 k-points, bands at 3 k-points): 2.9 min on 32 vCPUs (AMD EPYC).", "Together these used 1.8 vCPU-hours."]}}